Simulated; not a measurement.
{"property": "core-level binding energies and their shifts (XPS)", "surface": "bare Ru(0001)", "species": "benzotriazole (benzotriazole), adsorbed whole. 2 of its N are each bonded to 1 Ru of the surface; 6 of its C are each bonded to 1 Ru of the surface; 1 of its N is bonded to 2 Ru of the surface.", "structure_from": "r²SCAN+rVV10 in our DFT code relaxed it, after a search with a learned potential. It's the lowest structure found in which the adsorbate stays whole, and its reactions, which may lead lower, weren't searched for. In that functional it lies at -3.13 eV from the clean slab and the free adsorbate.", "series": ["Core levels after adsorption of aromatic rings on bare Ru(0001), changing the ring", "Core levels after adsorption of benzotriazole on the close-packed faces of bare metals, changing the metal", "Core levels after adsorption of benzotriazole on the metals, nitrides and oxides that meet in selective deposition, changing the surface", "Core levels after adsorption of benzotriazole on Ru(0001), changing how the surface is ended"], "slab": "The slab was cut from the bulk crystal, with 4 atomic layers. The lowest 2 are held at the bulk's places. Here its cell has 64 Ru, 6 C, 3 N and 5 H in all, on 1.01 nm², which makes 0.99 of the added species per nm².", "definition": "A binding energy is the energy that takes one electron out of that atom's core shell, with the other electrons relaxed and the nuclei held, as in the main line of an X-ray photoelectron spectrum (XPS). It counts from the Fermi level. For a shift from a gas, the clean face's work function is added. A shift is this line less the other, so that a positive one is a higher binding energy. Its initial-state part is the change in the depth of the shell's Kohn–Sham level without a hole, and its final-state part is the rest, which is negative where the hole is better screened. Satellites, multiplets and vibrations are left out.", "method": "Plane-wave PAW DFT in VASP 6.6.1, in r²SCAN, RPBE and PBEsol, all on that one structure, with a cutoff of 450 eV, real-space projectors, Gaussian smearing of 0.15 eV, a shifted 3×3 mesh, and the Coulomb kernel cut off across the vacuum. The PAW files are Ru, C, N_GW and H. Each energy is the difference of two self-consistent total energies, with and without the hole (ΔSCF). The hole is spherical and has no spin, and the rest of the core is frozen. The runs have no spin. The electron goes to the Fermi level. Our own classical correction, for a charge and its mirror image with the calculated dipole, takes out the repulsion of the hole's periodic images. Charges are Bader's, from critic2, and count the hole's own. They're only a rough guide to a shift, since a hole makes its atom's basin swell, and the border between two atoms of one element moves easily. So a species' gain of Bader electrons overstates what the hole draws from the slab, most of all where its atom is bonded to the surface. A bond here is a distance within about 0.4 Å of the sum of two covalent radii.", "scale": "The calculation gives only differences, so each functional is made to match one measured line of each element, which no shift depends on: N 1s at 405.52 eV in NH3 gas (as given by Jana and Herbert, 2023); C 1s at 290.84 eV in CH4 gas (as given by Wang and Chong, 2025); Ru 3d5/2 at 280 eV from the Fermi level in ruthenium (as given by the X-Ray Data Booklet).", "known_errors": "Our lab check was on faces of metals, clean and with atoms or small molecules. r²SCAN missed 19 measured shifts of the substrate's own top atoms by 0.07 eV on average, or 20% of their mean size (RPBE by 0.06 eV and PBEsol by 0.06 eV), and by 0.1 at most, and had the right sign in 15 of the 15 of 0.2 eV or more. It missed 34 binding energies by 0.20 eV on average, or 0.05% (RPBE by 0.26 eV and PBEsol by 0.27 eV), and by 0.7 at most. In a change of those from one species or surface to another it missed by 0.29 eV, or 23% of the changes' mean size. That met our own marks. It had no case like this one, with such a species on this sort of substrate, so these values' errors may be larger. On the molecules by which we chose the PAW files, r²SCAN's shifts differed on average from those of all-electron PySCF, whose whole core relaxes, by 0.04 eV for N (1%; 8 molecules; 0.02 eV in the final-state part alone), 0.05 eV for C (1%; 10 molecules; 0.03 eV in the final-state part alone) and 0.34 eV for Ru (5%; 3 molecules; 0.07 eV in the final-state part alone). In tests on Al, Cu or Ru, a line moved by 0.02 eV on average and 0.07 at most with the holes twice as far apart, at the same coverage (6 holes, in PBEsol); by 0.01 eV on average and 0.02 at most with a finer k-mesh (6 holes, in PBEsol); by 0.04 eV on average and 0.14 at most with a cutoff of 600 eV and exact projectors (6 holes, in r²SCAN). At the top of a tall species the holes' distance moved one by 0.11 eV. No thicker slab of a metal was tested. No shift of a surface species from a free molecule was checked against measurements, and such a one also has the error of the face's vacuum level. The lines are for this coverage, and include the field of the species in the other cells. In three PBEsol tests outside metals, a quarter of the coverage moved a line by 0.14 to 0.37 eV, or 14 to 27% of the species' change to the vacuum level. A line also depends on its structure: bonds 0.02 Å shorter moved one molecule's Hf 4f by 0.22 eV.", "substrate": {"about": "Its own lines are of a hole in a supercell of 96 atoms of the bulk crystal, at the slab's calculated lattice. The scales' crystals have lattices of their own, so even a pure metal's line can differ a little from the one that sets its scale.", "binding_energy_eV": {"Ru 3d5/2": {"r²SCAN": 279.99, "RPBE": 280.0, "PBEsol": 279.99}}, "clean_face's_work_function_eV": {"r²SCAN": 5.05, "RPBE": 4.87, "PBEsol": 5.17}, "work_function_with_the_species_in_r²SCAN_eV": 3.9}, "lines": [{"line": "N 1s", "atom": "N1", "which_is": "N in benzotriazole, bonded to N and C, and to 2 Ru of the surface", "atoms_like_it_with_itself": 1, "bond_lengths_ang": {"N": [1.37], "C": [1.38], "surface Ru": [2.26, 2.55]}, "height_over_the_clean_face's_outermost_heavy_atom_ang": 1.9, "binding_energy_eV": {"r²SCAN": 398.86, "RPBE": 398.88, "PBEsol": 399.07}, "shifts": [{"from": "free benzotriazole's N bonded to N and C", "eV": {"r²SCAN": -1.27, "RPBE": -1.3, "PBEsol": -1.02}, "initial-state_part_in_r²SCAN_eV": 2.52, "final-state_part_in_r²SCAN_eV": -3.79}], "in_r²SCAN": {"bader_charge_without_and_with_the_hole_e": [-0.71, -0.85], "species'_gain_of_bader_electrons_with_the_hole": 0.91, "correction_for_the_hole's_images_already_included_eV": 0.0}}, {"line": "C 1s", "atom": "C2", "which_is": "C in benzotriazole, bonded to N and 2 C, and to Ru of the surface", "atoms_like_it_with_itself": 1, "bond_lengths_ang": {"N": [1.38], "C": [1.42, 1.46], "surface Ru": [2.19]}, "height_over_the_clean_face's_outermost_heavy_atom_ang": 2.0, "binding_energy_eV": {"r²SCAN": 285.36, "RPBE": 285.34, "PBEsol": 285.49}, "shifts": [{"from": "free benzotriazole's C bonded to N and 2 C (the one at 291.17 eV in r²SCAN, 1.38, 1.40 and 1.41 Å from its heavy neighbours)", "eV": {"r²SCAN": -0.77, "RPBE": -0.83, "PBEsol": -0.62}, "initial-state_part_in_r²SCAN_eV": 2.06, "final-state_part_in_r²SCAN_eV": -2.83}], "in_r²SCAN": {"bader_charge_without_and_with_the_hole_e": [0.32, -0.82], "species'_gain_of_bader_electrons_with_the_hole": 0.91, "correction_for_the_hole's_images_already_included_eV": 0.0}}, {"line": "C 1s", "atom": "C3", "which_is": "C in benzotriazole, bonded to 2 C and N, and to Ru of the surface", "atoms_like_it_with_itself": 1, "bond_lengths_ang": {"C": [1.42, 1.44], "N": [1.42], "surface Ru": [2.35]}, "height_over_the_clean_face's_outermost_heavy_atom_ang": 2.1, "binding_energy_eV": {"r²SCAN": 285.51, "RPBE": 285.49, "PBEsol": 285.64}, "shifts": [{"from": "free benzotriazole's C bonded to N and 2 C (the one at 291.79 eV in r²SCAN, 1.36, 1.39 and 1.41 Å from its heavy neighbours)", "eV": {"r²SCAN": -1.23, "RPBE": -1.29, "PBEsol": -1.05}, "initial-state_part_in_r²SCAN_eV": 1.9, "final-state_part_in_r²SCAN_eV": -3.13}], "in_r²SCAN": {"bader_charge_without_and_with_the_hole_e": [0.23, -0.84], "species'_gain_of_bader_electrons_with_the_hole": 0.94, "correction_for_the_hole's_images_already_included_eV": 0.0}}, {"line": "N 1s", "atom": "N4", "which_is": "N in benzotriazole, bonded to 2 N, and to Ru of the surface", "atoms_like_it_with_itself": 1, "bond_lengths_ang": {"N": [1.37, 1.5], "surface Ru": [2.11]}, "height_over_the_clean_face's_outermost_heavy_atom_ang": 2.0, "binding_energy_eV": {"r²SCAN": 399.21, "RPBE": 399.22, "PBEsol": 399.4}, "shifts": [{"from": "free benzotriazole's N bonded to 2 N", "eV": {"r²SCAN": -1.9, "RPBE": -1.91, "PBEsol": -1.65}, "initial-state_part_in_r²SCAN_eV": 1.32, "final-state_part_in_r²SCAN_eV": -3.22}], "in_r²SCAN": {"bader_charge_without_and_with_the_hole_e": [-0.23, -0.44], "species'_gain_of_bader_electrons_with_the_hole": 0.9, "correction_for_the_hole's_images_already_included_eV": 0.0}}, {"line": "N 1s", "atom": "N5", "which_is": "N in benzotriazole, bonded to H, C and N, and to Ru of the surface", "atoms_like_it_with_itself": 1, "bond_lengths_ang": {"H": [1.02], "C": [1.42], "N": [1.5], "surface Ru": [2.26]}, "height_over_the_clean_face's_outermost_heavy_atom_ang": 2.1, "binding_energy_eV": {"r²SCAN": 400.38, "RPBE": 400.38, "PBEsol": 400.51}, "shifts": [{"from": "free benzotriazole's N bonded to H, C and N", "eV": {"r²SCAN": -1.49, "RPBE": -1.53, "PBEsol": -1.29}, "initial-state_part_in_r²SCAN_eV": 1.46, "final-state_part_in_r²SCAN_eV": -2.95}], "in_r²SCAN": {"bader_charge_without_and_with_the_hole_e": [-0.86, -0.97], "species'_gain_of_bader_electrons_with_the_hole": 0.81, "correction_for_the_hole's_images_already_included_eV": 0.0}}, {"line": "C 1s", "atom": "C6", "which_is": "C in benzotriazole, bonded to H and 2 C, and to Ru of the surface", "atoms_like_it_with_itself": 4, "bond_lengths_ang": {"H": [1.09], "C": [1.44, 1.47], "surface Ru": [2.2]}, "height_over_the_clean_face's_outermost_heavy_atom_ang": 2.1, "binding_energy_eV": {"r²SCAN": 284.27, "RPBE": 284.3, "PBEsol": 284.4}, "shifts": [{"from": "free benzotriazole's C bonded to H and 2 C (the one at 290.77 eV in r²SCAN, 1.38 and 1.39 Å from its heavy neighbours)", "eV": {"RPBE": -1.48, "PBEsol": -1.28}, "initial-state_part_in_r²SCAN_eV": 1.23, "final-state_part_in_r²SCAN_eV": -2.68}], "in_r²SCAN": {"bader_charge_without_and_with_the_hole_e": [-0.05, -1.13], "species'_gain_of_bader_electrons_with_the_hole": 0.87, "range_of_the_like_atoms'_initial-state_shifts_from_this_one_eV": [-0.08, 0.2], "correction_for_the_hole's_images_already_included_eV": -0.01}}, {"line": "Ru 3d5/2", "atom": "Ru7", "which_is": "surface Ru bonded to 9 Ru, and to 2 C and N of the species", "atoms_like_it_with_itself": 1, "bond_lengths_ang": {"Ru": "2.52 to 2.78", "species C": [2.19, 2.35], "species N": [2.55]}, "height_over_the_clean_face's_outermost_heavy_atom_ang": -0.1, "binding_energy_eV": {"r²SCAN": 279.59, "RPBE": 279.65, "PBEsol": 279.66}, "shifts": [{"from": "the substrate's own line", "eV": {"r²SCAN": -0.4, "RPBE": -0.34, "PBEsol": -0.33}, "initial-state_part_in_r²SCAN_eV": -0.42, "final-state_part_in_r²SCAN_eV": 0.02}], "in_r²SCAN": {"bader_charge_without_and_with_the_hole_e": [0.1, -0.2], "correction_for_the_hole's_images_already_included_eV": 0.0}}, {"line": "Ru 3d5/2", "atom": "Ru8", "which_is": "surface Ru bonded to 9 Ru, and to 2 C of the species", "atoms_like_it_with_itself": 1, "bond_lengths_ang": {"Ru": "2.59 to 2.73", "species C": [2.25, 2.32]}, "height_over_the_clean_face's_outermost_heavy_atom_ang": 0.0, "binding_energy_eV": {"r²SCAN": 279.67, "RPBE": 279.7, "PBEsol": 279.71}, "shifts": [{"from": "the substrate's own line", "eV": {"r²SCAN": -0.33, "RPBE": -0.29, "PBEsol": -0.28}, "initial-state_part_in_r²SCAN_eV": -0.35, "final-state_part_in_r²SCAN_eV": 0.02}], "in_r²SCAN": {"bader_charge_without_and_with_the_hole_e": [0.08, -0.22], "correction_for_the_hole's_images_already_included_eV": 0.0}}, {"line": "Ru 3d5/2", "atom": "Ru9", "which_is": "surface Ru bonded to 9 Ru, and to N of the species", "atoms_like_it_with_itself": 3, "bond_lengths_ang": {"Ru": "2.59 to 2.75", "species N": [2.26]}, "height_over_the_clean_face's_outermost_heavy_atom_ang": 0.0, "binding_energy_eV": {"r²SCAN": 279.72, "RPBE": 279.73, "PBEsol": 279.75}, "shifts": [{"from": "the substrate's own line", "eV": {"r²SCAN": -0.28, "RPBE": -0.27, "PBEsol": -0.24}, "initial-state_part_in_r²SCAN_eV": -0.24, "final-state_part_in_r²SCAN_eV": -0.04}], "in_r²SCAN": {"bader_charge_without_and_with_the_hole_e": [0.08, -0.2], "correction_for_the_hole's_images_already_included_eV": 0.0}}, {"line": "Ru 3d5/2", "atom": "Ru10", "which_is": "surface Ru bonded to 9 Ru, and to C of the species", "atoms_like_it_with_itself": 2, "bond_lengths_ang": {"Ru": "2.61 to 2.80", "species C": [2.23]}, "height_over_the_clean_face's_outermost_heavy_atom_ang": 0.1, "binding_energy_eV": {"r²SCAN": 279.57, "RPBE": 279.6, "PBEsol": 279.61}, "shifts": [{"from": "the substrate's own line", "eV": {"r²SCAN": -0.42, "RPBE": -0.4, "PBEsol": -0.38}, "initial-state_part_in_r²SCAN_eV": -0.37, "final-state_part_in_r²SCAN_eV": -0.05}], "in_r²SCAN": {"bader_charge_without_and_with_the_hole_e": [0.07, -0.23], "range_of_the_like_atoms'_initial-state_shifts_from_this_one_eV": [0.0, 0.07], "correction_for_the_hole's_images_already_included_eV": 0.0}}], "agreement_of_the_functionals": {"shifts_whose_sign_they_agree_on": 10, "shifts_whose_sign_they_disagree_on": 0, "their_mean_span": "0.16 eV, or 17% of the shifts' mean size"}, "clean_face's_top_atoms'_binding_energies_in_r²SCAN_eV": ["Ru bonded to 9 Ru, 0.0 Å deep: 279.65", "Ru bonded to 12 Ru, 2.0 Å deep: 280.16"], "structure": {"about": "In Å, with z along the outward normal. The atoms with lines are numbered, and the rest of the species and the slab's nearest atoms follow.", "cell_ang": [[10.788, 0.0, 0.0], [-5.394, 9.343, 0.0], [0.0, 0.0, 20.0]], "atoms": ["N1 0.00 0.00 0.00", "C2 1.04 0.90 0.14", "C3 2.27 0.20 0.18", "N4 0.47 -1.28 0.12", "N5 1.96 -1.19 0.19", "C6 3.56 0.84 0.26", "Ru7 1.47 0.63 -1.99", "Ru8 2.86 2.98 -1.84", "Ru9 2.77 -1.76 -1.84", "Ru10 0.15 2.95 -1.81", "C 2.21 3.01 0.31", "C 3.44 2.31 0.31", "C 0.90 2.36 0.20", "H 2.22 4.03 0.68", "H 4.32 2.85 0.64", "H 4.34 0.38 0.86", "H 2.30 -1.74 0.98", "H 0.10 2.74 0.83", "Ru 0.10 -1.78 -1.89", "Ru 4.15 0.59 -1.84", "Ru -1.28 0.54 -1.79", "Ru 2.83 1.38 -3.97", "Ru 0.08 1.39 -3.96", "Ru 1.46 -0.99 -3.98", "Ru 2.81 -3.30 -3.92", "Ru 4.17 3.71 -3.95", "Ru 1.46 3.71 -3.94", "Ru 4.15 -0.97 -3.92", "Ru -1.23 3.70 -3.95", "Ru 4.17 5.28 -1.91", "Ru -1.23 5.26 -1.89", "Ru 1.45 5.29 -1.89", "Ru 5.55 2.95 -1.90", "Ru 1.46 -4.12 -1.90", "Ru -2.58 2.93 -1.88", "Ru 5.52 -1.76 -1.88"]}, "run_times": ["the ground state of a slab in VASP, in PBEsol and then RPBE and then r²SCAN (78 atoms): 2,251 s on 16 vCPUs (AMD EPYC).", "a core hole of a slab in VASP, in PBEsol and then RPBE and then r²SCAN, 10 runs (78 atoms): 1,098 to 2,225 s each on 16 vCPUs (AMD EPYC, Intel Xeon)."]}